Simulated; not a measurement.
{"material": "A free film of antipolar orthorhombic (Pbca) HfO2 with (210) faces, 5 layers of cations thick, at its crystal's own lattice, bare", "series": ["A free film of antipolar orthorhombic (Pbca) HfO2 with (210) faces, at its crystal's own lattice, bare. What changes is the thickness.", "A free film of HfO2 with faces that come from the fluorite cube's {110}, 5 layers of cations thick, at its crystal's own lattice, bare. What changes is the phase and its face.", "A free film of a compound in the phase antipolar orthorhombic (Pbca) with (210) faces, 5 layers of cations thick, at its crystal's own lattice, bare. What changes is the compound."], "method": "Plane-wave PAW DFT in VASP 6.6.1, with static nuclei and a 600 eV cutoff, on a neutral periodic film of Hf20O40 with 14 Å of vacuum and a dipole correction. It was cut from the crystal's r²SCAN+rVV10 structure (indexed on a cell of 9.976, 5.215 and 5.042 Å at 90.0°, 90.0° and 90.0°), with a face of 5.042 × 14.434 Å at 90.0°. Energies are on a 2×1 k-mesh that is shifted off Γ. Levels are on a 2×2 one with Γ, which can miss a band's edge, and so are HSE06's energies, as differences from r²SCAN+rVV10's. One-shot HSE06 is HSE06's energy and levels on r²SCAN+rVV10's orbitals, without self-consistency. There is no vibrational energy, substrate or electrode. The learned potential PET-MAD, with an electrostatic term of ours, relaxed 2386 arrangements of a face on 5 cuts of the crystal, with the inside held, and then 88 whole films. It also relaxed 4 starts made from the forms that like films take at another thickness or strain, in a smaller cell or in a like compound. With steps from PET-MAD, r²SCAN+rVV10 relaxed 7 structures, and this is the lowest that keeps the phase. The others ended +0.00, +0.15, +0.22, +0.52, +0.61 and -0.79 eV from it. No larger cell was searched, and no other phase unless this film or a like one fell into it. Every atom was free, with no symmetry. The other functionals' values are single points on that structure and on its crystal's. By our own marks, a film keeps its phase if at most a twentieth of its middle layers' bonds break, as few are new, and as vectors they lie within 0.35 Å of the crystal's on average. A bond that moves by over 1.2 Å counts as broken.", "known_errors": ["r²SCAN+rVV10's bare surface energies, as means over Wulff shapes, against 17 measured on oxides, nearly all by calorimetry on powders: 28% off on average (our mark is 25%), and 7 are too large in size; the changes between them are 79% off (mark 50%), and 37 of 49 go the right way. This missed our marks. The measurements disagree too: monoclinic ZrO2 has 3.45 J/m² by its heat of solution (Radha et al., 2009), and 1.93 by that of adsorbing water (Drazin and Castro, 2015).", "r²SCAN+rVV10's shifts of the outer atoms, against 18 from diffraction on TiO2, Al2O3, MgO and ZnO: 64% off on average (our mark is 40%), and 12 are too large in size; 16 of 18 have the right sign. This missed our marks.", "The crystals' ionisation energies in HSE06, one-shot or self-consistent, against 9 from photoemission on oxides and GaN: 7% off on average (our mark is 10%), and 3 are too large in size; the changes between them are 71% off (mark 50%), and 24 of 27 go the right way. This missed our marks.", "A search with twice the effort, from another seed, found a lower form, by over 0.02 J/m², in 0 of 40 bare films that keep their phase. The largest gain was 0.00 J/m², or 0% of their mean surface energy.", "The records give the forms so found, but a film with no such start may have missed as much.", "In PBEsol, Quantum ESPRESSO's energies for each area differ from VASP's by 1.1% on average, in 82 of our bare films.", "On average over the 348 of our bare HfO2 films that had both, one-shot HSE06 differs from self-consistent HSE06 by 0.3% in the energy for each area, +0.05 eV (+0.6%) in the ionisation energy and +0.13 eV (+2.5%) in the gap.", "Another code, our DFT code, with its own PAW files, puts the polar, antipolar and tetragonal crystals' r²SCAN+rVV10 energies over the monoclinic's within 2.1 meV per cation of VASP's, and within 3.5%."], "doubts": ["It was cut through a plane of cations, which left at least one face grooved or stepped, with its outer plane only partly filled. Its layers here are equal groups of cations in order of their heights as cut, and one may span two planes.", "Some of these results are doubtful; see the notes after them."], "thickness_at_the_crystal's_density_nm": 0.9, "r²SCAN+rVV10_phase": "Of the 62 bonds that its middle has as cut, it has broken 0, and it has made 2 new. As vectors they lie 0.25 Å from the crystal's. The coordination there is 6.8. So it keeps its phase. It is only metastable, as another film that was found lies 0.79 eV a cell (40 meV per cation) lower in r²SCAN+rVV10, at the same lattice. Of the 62 bonds that that one's middle has as cut, it has broken 9, and it has made 5 new. As vectors they lie 0.68 Å from the crystal's. The coordination there is 6.7. So it has left its phase, as it was cut. Of the compound's crystals that we calculated, each turned and strained to fit, the nearest to its middle is tetragonal (P4₂/nmc), with the atoms a root-mean-square 0.45 Å off, and the next is cubic P-43m (the rhombohedral R3m phase before any strain), at 0.45 Å. That is no close fit.", "energies": {"about": "The film's energy over that of its crystal, for the area of its two faces, so it's their mean.", "surface_energy_J_per_m2": {"r²SCAN+rVV10": 2.159, "r²SCAN": 1.884, "PBEsol": 1.747, "LDA": 1.989, "one-shot HSE06": 1.707, "spread_as_percent_of_the_main_value": 21}, "the_compound's_usual_phase": "monoclinic (P2₁/c)", "the_film's_energy_over_that_phase's_crystal_meV_per_cation": {"r²SCAN+rVV10": 1004.7, "r²SCAN": 899.6, "PBEsol": 835.5, "LDA": 932.3, "one-shot HSE06": 832.3}, "its_own_crystal's_part_of_that_meV_per_cation": {"r²SCAN+rVV10": 24.0, "r²SCAN": 44.1, "PBEsol": 42.3, "LDA": 28.9, "one-shot HSE06": 56.9}}, "r²SCAN+rVV10_stress": {"about": "The film's stress beyond its crystal's, as the mean of its two faces. It's positive where a face would shrink, and x is along the cell's first axis.", "surface_stress_N_per_m": {"xx": -1.94, "yy": 1.63, "xy": 0.0}}, "levels_eV": {"the_top's_vacuum_over_the_bottom's": {"r²SCAN+rVV10": 0.0, "r²SCAN": 0.0, "PBEsol": 0.0, "LDA": 0.0}, "about_the_edges": "Against the vacuum beside each face. The film's own edges are its last filled and first empty levels, wherever in the film they lie. The crystal's edges are those of the bulk, placed by the mean potential at the middle layers' cations, so they leave out surface states and confinement.", "the_film's_own_edges": {"r²SCAN+rVV10": {"top": {"ionisation_energy": 6.33, "electron_affinity": 2.01}, "bottom": {"ionisation_energy": 6.33, "electron_affinity": 2.01}, "gap": 4.33}, "one-shot HSE06": {"top": {"ionisation_energy": 7.09, "electron_affinity": 1.71}, "bottom": {"ionisation_energy": 7.09, "electron_affinity": 1.71}, "gap": 5.38}}, "the_crystal's_edges": {"r²SCAN+rVV10": {"top": {"ionisation_energy": 6.83, "electron_affinity": 1.91}, "bottom": {"ionisation_energy": 6.83, "electron_affinity": 1.91}, "gap": 4.92}, "one-shot HSE06": {"top": {"ionisation_energy": 7.59, "electron_affinity": 1.41}, "bottom": {"ionisation_energy": 7.59, "electron_affinity": 1.41}, "gap": 6.18}}}, "r²SCAN+rVV10_structure": {"about": "Coordinations are Hoppe's effective ones, with their weighted bond lengths. An anion's charge is Bader's, with its hydrogens'. A face's anions are those down to 1.2 Å under its outer layer of cations.", "space_group_within_0.05_A": "P2_1", "its_cut_leaves_two_like_faces": true, "the_crystal": {"coordination": 6.9, "bond_A": 2.132, "bader_charge_e": 2.66, "anions": ["8 O on 3 cations at 2.10 Å, -1.33 e", "8 O on 4 cations at 2.17 Å, -1.34 e"]}, "layers_of_cations_from_the_top": {"coordination": [5.5, 5.9, 6.8, 5.9, 5.5], "bond_A": [2.07, 2.103, 2.12, 2.103, 2.07], "bader_charge_e": [2.58, 2.63, 2.65, 2.63, 2.58]}, "each_face's_anions_and_any_foreign_ones_inside": {"top": ["3 O on 2 cations at 1.99 Å, -1.26 e", "9 O on 3 cations at 2.10 Å, -1.30 e"], "bottom": ["3 O on 2 cations at 1.99 Å, -1.26 e", "9 O on 3 cations at 2.10 Å, -1.30 e"]}, "cell_A": [[5.042, 0.0, 0.0], [0.0, 14.434, 0.0], [0.0, 0.0, 23.3]], "fractional_positions": {"O": "0.9869 0.6164 0.6998; 0.4944 0.6242 0.6966; 0.5173 0.8441 0.6844; 0.9508 0.3847 0.6828; 0.1172 0.0105 0.6499; 0.4013 0.4715 0.6493; 0.4834 0.2422 0.6219; 0.0292 0.7451 0.6172; 0.8997 0.5319 0.6066; 0.5654 0.0110 0.6062; 0.0031 0.2253 0.6042; 0.5342 0.7106 0.6026; 0.4838 0.3782 0.5509; 0.0072 0.8850 0.5497; 0.3815 0.5638 0.5455; 0.9846 0.3778 0.5446; 0.5054 0.8767 0.5415; 0.0711 0.0751 0.5378; 0.5380 0.1337 0.5256; 0.8969 0.6327 0.5119; 0.3970 0.7336 0.4881; 0.0381 0.2326 0.4744; 0.5712 0.2912 0.4622; 0.0054 0.4896 0.4585; 0.4846 0.9885 0.4554; 0.8815 0.8025 0.4545; 0.5072 0.4813 0.4503; 0.9838 0.9881 0.4491; 0.0343 0.6557 0.3974; 0.5032 0.1411 0.3959; 0.0653 0.3554 0.3938; 0.3997 0.8344 0.3934; 0.5294 0.6212 0.3828; 0.9835 0.1241 0.3781; 0.9014 0.8948 0.3507; 0.6172 0.3559 0.3501; 0.4509 0.9816 0.3172; 0.0173 0.5222 0.3156; 0.9944 0.7422 0.3033; 0.4869 0.7500 0.3002", "Hf": "0.7570 0.5028 0.6832; 0.7295 0.7289 0.6758; 0.2471 0.6128 0.6272; 0.3067 0.9016 0.6216; 0.2128 0.3503 0.6202; 0.2772 0.1168 0.6058; 0.7199 0.2578 0.5465; 0.7687 0.7591 0.5363; 0.7392 0.9974 0.5284; 0.7397 0.4990 0.5284; 0.2397 0.8674 0.4716; 0.2393 0.3690 0.4716; 0.2687 0.6073 0.4637; 0.2199 0.1085 0.4535; 0.7773 0.2495 0.3942; 0.7128 0.0160 0.3798; 0.8066 0.4647 0.3784; 0.7472 0.7535 0.3728; 0.2296 0.6375 0.3242; 0.2570 0.8636 0.3168"}}, "notes_on_the_results": {"doubts": ["No barrier towards the lower film was calculated, so this one may only rest on a shoulder on the way there."]}, "run_times": ["a crystal's r²SCAN+rVV10 relaxation in VASP, with steps from PET-MAD, 3 runs (12 to 24 atoms): 415 to 482 s each on 16 vCPUs (AMD EPYC).", "a search of the faces with the learned potential PET-MAD, 6 runs (60 atoms): 568 to 1,190 s each on 16 vCPUs (AMD EPYC, Intel Xeon).", "a film's r²SCAN+rVV10 relaxation in VASP, with steps from PET-MAD, 7 runs (60 atoms): 643 to 1,044 s each on 16 vCPUs (AMD EPYC, Intel Xeon).", "relaxations with the learned potential PET-MAD, 3 runs (60 atoms): 61 to 128 s each on 8 vCPUs (AMD EPYC, Intel Xeon).", "a film's single points in VASP, in r²SCAN+rVV10, r²SCAN, PBEsol and the LDA, with Bader's charges by critic2 (60 atoms): 1,159 s on 16 vCPUs (Intel Xeon).", "a film's one-shot HSE06 single point in VASP, after one in r²SCAN+rVV10 (60 atoms): 999 s on 32 vCPUs (AMD EPYC).", "a crystal's single points in VASP, in r²SCAN+rVV10, r²SCAN, PBEsol and the LDA, with Bader's charges by critic2, 3 runs (12 to 24 atoms): 176 to 404 s each on 16 vCPUs (AMD EPYC).", "a crystal's one-shot HSE06 single point in VASP, after one in r²SCAN+rVV10, 2 runs (24 atoms): 238 to 648 s each on 16 vCPUs (AMD EPYC).", "a crystal's one-shot HSE06 single point in VASP, after one in r²SCAN+rVV10 (12 atoms): 135 s on 8 vCPUs (AMD EPYC).", "a crystal's r²SCAN+rVV10 relaxation in VASP, with steps from PET-MAD, 6 runs (12 atoms): 264 to 519 s each on 8 vCPUs (AMD EPYC)."]}